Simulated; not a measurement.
{"formula": "NaEuVO4", "space_group": "Cmcm", "property": "electric field gradients and quadrupole couplings", "method": {"name": "r²SCAN", "program": "dft", "known_error": "In our tests on 74 crystals, none a known magnet or with a U, 83 quadrupole couplings lay typically 10% from the measured ones, but small ones can be far off, and in four salts with nearly degenerate d orbitals Fe's Mössbauer splittings were mostly 1.6 to 3 times too large."}, "notes": ["The gradients are for atoms at rest. Vzz is the tensor's principal value of largest size. A coupling is the size of eQVzz/h, for the isotope's tabulated quadrupole moment Q (Stone, IAEA, INDC(NDS)-0833, 2021). A site's number counts its element's sites in the structure's order.", "Spin–orbit coupling is left out, which can move the gradients at and beside Eu. In our tests it moved some heavy elements' by next to nothing, and Bi's in Bi₂Se₃ by over half.", "We haven't compared a gradient at Eu with measurement, so the known error doesn't cover it.", "The gradients are those of the magnetic state, whose order, uneven filling of the orbitals or slight distortion can give a site a gradient or an asymmetry that the structure's symmetry forbids. Where it makes a site's atoms differ, the largest is given. An NQR line leaves out the hyperfine field of that order, which would split it.", "The remaining notes are on the crystal's structure and ground state.", "r²SCAN can make the volume of a compound of divalent Eu 5% too small.", "r²SCAN can choose the wrong magnetic order in a metal."], "caution": "Some of these results are doubtful; see the notes after them.", "structure": {"cell": {"a": 6.019, "b": 9.441, "c": 7.297}, "sites": [["Na", "4c", 0, 0.3242, 0.25], ["Eu", "4a", 0, 0, 0], ["V", "4c", 0, 0.6452, 0.25], ["O", "8f", 0, 0.2517, 0.5581], ["O", "8g", 0.2352, 0.5348, 0.25]], "relaxed_in": "r²SCAN", "starting_structure": "a calculated one from the Open Quantum Materials Database"}, "values": {"sites": {"Na": {"Vzz_1e21_V_per_m2": -1.36, "asymmetry": 0.48, "Vzz_axis": "along c", "isotope": "23Na", "quadrupole_coupling_size_MHz": 3.43, "highest_NQR_line_MHz": 1.78}, "Eu": {"Vzz_1e21_V_per_m2": 6.22, "asymmetry": 0.12, "isotope": "151Eu", "quadrupole_coupling_size_MHz": 136, "highest_NQR_line_MHz": 40.6}, "V": {"Vzz_1e21_V_per_m2": 1.36, "asymmetry": 0.58, "isotope": "51V", "quadrupole_coupling_size_MHz": 1.71, "highest_NQR_line_MHz": 0.353}, "O1": {"Vzz_1e21_V_per_m2": 1.31, "asymmetry": 0.54, "isotope": "17O", "quadrupole_coupling_size_MHz": 0.811, "highest_NQR_line_MHz": 0.231}, "O2": {"Vzz_1e21_V_per_m2": -1.82, "asymmetry": 0.83, "isotope": "17O", "quadrupole_coupling_size_MHz": 1.13, "highest_NQR_line_MHz": 0.307}}}, "ground_state": {"method": "r²SCAN", "program": "dft", "energy_above_hull_meV_per_atom": 18, "magnetic_order": "ferromagnetic"}, "notes_on_the_results": {"notes": ["At Eu, V, O1 and O2, a coarser mesh of k-points may change the gradient by up to a quarter, or by 0.04 × 10²¹ V/m² where it is small.", "Where the asymmetry is near 1, Vzz's sign and axis say little.", "The remaining notes are on the crystal's structure and ground state.", "r²SCAN puts europium's filled 4f states too high, which often closes a gap, and then makes its magnetic order unreliable. In that functional the crystal's electrons nearly fill whole bands, so the real one may well be a semiconductor."]}, "run_times": {"this_property": ["r²SCAN single point with electric field gradients, 2 runs (14 atoms, spin-polarised): 24 s (480 k-points) and 86 s (1,008 k-points) on 16 vCPUs."]}}